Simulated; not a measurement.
{"formula": "AgGaO2", "space_group": "Pna2_1", "property": "spin–orbit splittings at the band edges", "method": {"name": "r²SCAN with spin–orbit coupling", "program": "dft", "known_error": "In our tests on 11 semiconductors with no atom heavier than tellurium, r²SCAN's split-off energies were typically 5% under the measured ones (in Carrier and Wei, arXiv:cond-mat/0403409), while its gaps are usually too narrow, and its spin splittings have had only one test against measurement (Sakano et al., arXiv:1205.3005)."}, "notes": ["The bands, and so the gap, were made self-consistent with spin–orbit coupling, with no atom moved.", "Coordinates of k are in the reciprocal axes of the conventional cell.", "The remaining notes are on the crystal's structure and ground state.", "A real form can lie above another if it is made at high pressure or temperature. DFT can also misrank two forms, as r²SCAN puts rutile above anatase, and hcp Co above bcc.", "r²SCAN puts Cu's and Ag's filled d levels too high, so such a compound's gap is typically 0.8 to 1.5 eV too narrow, and can close."], "caution": "Some of these results are doubtful; see the notes after them.", "structure": {"cell": {"a": 5.532, "b": 7.162, "c": 5.502}, "sites": [["Ag", "4a", 0.0474, 0.1288, 0], ["Ga", "4a", 0.0622, 0.6243, 0.0039], ["O", "4a", 0.0396, 0.5815, 0.3334], ["O", "4a", 0.1177, 0.1672, 0.4269]], "relaxed_in": "r²SCAN", "starting_structure": "a measured one from the Crystallography Open Database"}, "values": {"r²SCAN_gap_without_the_coupling_eV": 0.72, "r²SCAN_gap_with_the_coupling_eV": 0.64, "valence_top_at": "near k = (0.35, 0.26, 0)", "conduction_bottom_at": "Γ", "valence_spin_splitting_meV": 110, "conduction_spin_splitting_meV": 0, "conduction_spin_splitting_coefficient_α_eV_Å": 0.07}, "measured": ["Measured: band gap 2.18 eV (β, cristobalite structure).", "Measured: band gap 2.1 eV (β).", "Measured: band gap 2.19 eV (powder)."], "ground_state": {"method": "r²SCAN", "program": "dft", "energy_above_hull_meV_per_atom": 89, "magnetic_order": "none"}, "notes_on_the_results": {"notes": ["r²SCAN's gap with the coupling, 0.64 eV, is well under HSE06's with spin–orbit coupling, 1.78, which can make the spin splittings many times too large.", "Without the coupling, neither edge is a threefold level that lies clear of the other bands, so no split-off energy is given.", "Spins at the valence edge: the next level's spin isn't opposed to the edge's. The edge and the nearest level with an opposed spin lie 112 meV apart, with their spins along [1 0 0]. The edge is a valley away from the k-points at which time reversal makes them meet, so it has no Rashba coefficient. Of such points the band comes nearest to the edge at the zone-boundary point k = (0, 0.5, 0.5), 19 meV lower, near which its branches part by 2αk, with α of 0.14 eV Å along [0 0 1] and next to nothing across it.", "Spins at the conduction edge: the band's two branches lie within 1 meV of each other. Near Γ they part by 2αk, with a linear coefficient α of 0.07 eV Å along [0 1 0] and next to nothing across it. The spins keep mostly to one axis, along [1 0 0]. Their component along it makes up 99% of their squared length, with each direction of k weighted by its splitting squared.", "The remaining notes are on the crystal's structure and ground state.", "The crystal lies 89 meV per atom above another structure of this formula, one from the Materials Project in space group P6_3/mmc."]}, "run_times": {"this_property": ["r²SCAN+SOC single point with band energies (16 atoms, 72 k-points, with a search for the band edges): 9.3 min on 16 vCPUs (AMD EPYC)."]}}